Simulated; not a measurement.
{"formula": "Ti2CrRu", "space_group": "P4/mmm", "property": "relaxed structure and formation energy", "method": {"name": "r²SCAN", "program": "dft", "known_error": "On magnetic metals in our tests, it missed measured formation enthalpies by 0.08 eV per atom and volumes by 2% on average. Its competing phases and elements may have used any of our builds. Put on one zero, their energies agreed within 0.13 meV per atom in nine of ten, but about one magnetic run in fifty ended in another state."}, "notes": ["A learned potential took the relaxation's first steps, and DFT finished it. No distortion of lower symmetry was looked for, except any that an order of spins or orbitals brings, so the crystal may be unstable against one.", "The hull is built from a list of measured and predicted phases of these elements, in the same method. Most of those were relaxed by a learned potential and then loosely by DFT, which in a few left the potential's cell as it was.", "In our tests the cohesive energies of 22 transition metals missed by 0.4 eV per atom on average, and a compound carries its elements' errors in proportion.", "The states at the Fermi level are averaged over about 0.1 eV.", "r²SCAN puts the magnetic metals Cr, Fe and Co too low in energy beside many of their compounds, so one that has been made can seem unstable, most of all where that element is among its competing phases. In our tests, the formation energies of CoSb, Co₂P, Zr₂Co, HfCo₂, FeGe, FeSi and Cr₃Si lay about 0.1 to 0.2 eV per atom above measured ones, but those of Pt's alloys with Cr or Fe (CrPt₃, FePt, FePt₃ and Fe₃Pt) lay about as far below.", "r²SCAN can give a metal moments that are too large, or that the real one lacks, and can choose the wrong order."], "caution": "Some of these results are doubtful; see the notes after them.", "structure": {"cell": {"a": 3.058, "c": 6.197}, "sites": [["Ti", "2g", 0, 0, 0.2531], ["Cr", "1c", 0.5, 0.5, 0], ["Ru", "1d", 0.5, 0.5, 0.5]], "relaxed_in": "r²SCAN", "before_relaxation": {"source": "a calculated one from the Alexandria database", "space_group": "P4/mmm", "cell": {"a": 3.048, "c": 6.143}, "sites": [["Ti", "2g", 0, 0, 0.2456], ["Cr", "1c", 0.5, 0.5, 0], ["Ru", "1d", 0.5, 0.5, 0.5]]}}, "values": {"formation_energy_eV_per_atom": -0.382, "energy_above_hull_meV_per_atom": 49, "cohesive_energy_eV_per_atom": 5.17, "band_gap_eV": 0.0, "states_at_fermi_level_per_eV_per_atom": 0.81, "unenhanced_sommerfeld_coefficient_mJ_per_K2_per_mol_of_atoms": 1.92, "density_g_per_cm3": 7.13, "volume_Å3_per_atom": 14.49, "magnetic_order": "ferromagnetic", "kind_of_order_is_decided_in_this_method": false, "net_moment_μB_per_formula_unit": 1.6, "dimensions_of_bonding": 3, "is_polar": false, "nearest_neighbours_Å": {"Ti–Ru": 2.65, "Ti–Cr": 2.67}, "neighbours": {"Ti": "4 Ru at 2.65 Å, 4 Cr at 2.67 Å and 6 Ti (5 at 3.06 and 1 at 3.14 Å)", "Cr": "8 Ti at 2.67 Å, 4 Cr at 3.06 Å and 2 Ru at 3.10 Å", "Ru": "8 Ti at 2.65 Å, 4 Ru at 3.06 Å and 2 Cr at 3.10 Å"}, "lowest_mixture_of_other_formulas": [{"formula": "Ti3Ru2", "space_group": "I4/mmm", "share_of_atoms": 0.5, "formation_energy_eV_per_atom": -0.688, "structure_is_from": "our own calculations"}, {"formula": "Ti4Ru", "space_group": "R-3m", "share_of_atoms": 0.25, "formation_energy_eV_per_atom": -0.348, "structure_is_by_analogy": true}, {"formula": "Cr", "share_of_atoms": 0.25}], "energy_above_that_mixture_meV_per_atom": 49}, "notes_on_the_results": {"notes": ["The formation energy is relative to ω-Ti (lower in r²SCAN than its usual form), antiferromagnetic bcc Cr and hcp Ru.", "Another structure of this formula, one built by analogy with a form of Ti₂MnRu, in space group Fm-3m, lies 6 meV per atom above the crystal.", "The magnetic order is undecided, since the lowest states are too close to rank with confidence."]}, "run_times": {"relaxation_and_ground_state": ["The learned potential PET-OMat, first guess at the structure, which DFT may not use (4 atoms): 7 s on 4 vCPUs (AMD EPYC).", "r²SCAN single point, 15 runs: from 6 s (4 atoms, 810 k-points, light settings) to 33 s (8 atoms, 768 k-points, spin-polarised) on 4 vCPUs (Intel Xeon), summing to 4.0 min.", "r²SCAN single point, 5 runs (spin-polarised): from 7 s (8 atoms, 704 k-points) to 99 s (16 atoms, 896 k-points) on 16 vCPUs, summing to 3.2 min.", "r²SCAN relaxation (4 atoms, 648 k-points, spin-polarised, 6 steps): 19 s on 4 vCPUs (Intel Xeon).", "r²SCAN relaxation, 6 runs (spin-polarised): from 7 s (8 atoms, 324 k-points, 5 steps) to 38 s (16 atoms, 180 k-points, 8 steps) on 16 vCPUs, summing to 2.0 min.", "r²SCAN single point, 3 runs (4 atoms, spin-polarised, light settings): from 14 s (648 k-points) to 19 s (800 k-points) on 4 vCPUs (Intel Xeon), summing to 51 s.", "r²SCAN single point with band energies (4 atoms, 3,584 k-points, bands at 325 k-points, spin-polarised): 9 s on 16 vCPUs (Intel Xeon).", "Together these used 1.8 vCPU-hours."]}}